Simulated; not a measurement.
{"formula": "YSc2Ru", "space_group": "Immm", "property": "Mössbauer parameters", "of": {"nucleus": "99Ru"}, "method": {"name": "r²SCAN", "program": "dft", "known_error": "In our tests its isomer shifts missed 11 measured ones by 0.06 mm/s on average, of a range of 1.9."}, "notes": ["The parameters are for atoms at rest. Velocities are for the γ ray of 89.4 keV. The coupling is eQVzz, for the excited level's tabulated quadrupole moment Q of +231 mb (Stone, IAEA, INDC(NDS)-0833, 2021).", "The isomer shift is against Ru metal, from the density at the nucleus by a straight line that is fitted to the measured shifts of 11 sites. Four of those are complex ions, which we calculated in salts of our own choice. We haven't compared this nucleus's calculated couplings with measured ones."], "structure": {"cell": {"a": 3.393, "b": 5.091, "c": 10.366}, "sites": [["Y", "2a", 0, 0, 0], ["Sc", "4j", 0.5, 0, 0.3014], ["Ru", "2c", 0.5, 0.5, 0]], "relaxed_in": "r²SCAN", "starting_structure": "a calculated one from the Alexandria database"}, "values": {"sites": {"Ru": {"isomer_shift_mm_per_s": 0.04, "quadrupole_coupling_mm_per_s": 0.64, "Vzz_1e21_V_per_m2": 8.24, "asymmetry": 0.69, "Vzz_axis": "along c"}}}, "ground_state": {"method": "r²SCAN", "program": "dft", "energy_above_hull_meV_per_atom": 76, "magnetic_order": "none"}, "notes_on_the_results": {"notes": ["By Löwdin's projections, Ru's d orbitals hold 7.60 electrons, and dxy + dx²−y² − (dxz + dyz)/2 − dz² is +0.02, with z along the axis of Vzz. These counts move charge from anions to cations, so they compare only between sites with like neighbours, and to about 0.03 electron. A positive imbalance makes Vzz more positive, but uneven p orbitals, which aren't counted, often outweigh it."]}, "run_times": {"this_property": ["r²SCAN single point with electric field gradients, 2 runs (4 atoms): 21 s (4,608 k-points) and 36 s (11,664 k-points) on 16 vCPUs (Intel Xeon).", "r²SCAN single point (4 atoms, 2,560 k-points): 45 s on 4 vCPUs (Intel Xeon).", "Together these used 18 vCPU-minutes."]}}